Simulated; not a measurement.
{"formula": "HgZnS2", "space_group": "Pmn2_1", "property": "point defect", "of": {"defect": "Ni on Zn's site"}, "method": {"name": "HSE06 supercell at one k-point, with the atoms held where r²SCAN left them after a search in PBEsol, and corrected for its size", "program": "VASP 6.6.1, with our DFT code for the band gap and the permittivities, and pydefect 0.10.1 for the correction", "known_error": "Twelve levels of V to Ni in five semiconductors, none an oxide or halide, lay 0.2 eV too near the valence band on average and up to 0.75."}, "notes": ["Charges from +4 to −2 were calculated, in a supercell of 48 atoms whose images lie 9.6 Å apart. There, at one mean-value k-point, away from Γ, VASP relaxed 37 defect structures with PBEsol, and then, with r²SCAN, the best at each charge that the defect held. A relaxation stops, often at its first step in the second functional, once it is predicted to gain under 4 meV more in the first or 8 meV in the second, and that gain is counted. One that runs out of steps may have up to 50 meV left. The size correction (after Kumagai and Oba) uses a static permittivity of 12.1 to 14.9 by axis.", "Where Ni has a partly filled d or f shell, its levels are less sure, since its structures and spins come from semilocal functionals, and a hybrid too can misplace such a shell.", "An electron that might trap itself beside it wasn't sought. Only the nearest neighbours are listed, so longer bonds may be left out."], "caution": "The crystal's structure or ground state is in some doubt; see the notes after the results.", "values": {"host_band_gap_eV": 1.49, "stable_charges": [0], "transition_levels": []}, "structure": {"cell": {"a": 3.957, "b": 7.012, "c": 6.495}, "sites": [["Hg", "2a", 0, 0.1002, 0], ["Zn", "2a", 0, 0.4212, 0.4962], ["S", "2a", 0, 0.1066, 0.6062], ["S", "2a", 0, 0.4409, 0.1331]], "relaxed_in": "r²SCAN", "starting_structure": "a calculated one from the Alexandria database"}, "ground_state": {"method": "r²SCAN", "program": "our DFT code", "energy_above_hull_meV_per_atom": 39, "magnetic_order": "none"}, "notes_on_the_results": {"notes": ["VASP then ran HSE06 on five of the defect's structures and on the perfect cell, with the atoms held. Those are the states that were stable in r²SCAN or might become so, with any other spin that lay lowest in PBEsol but that neither of the two could hold, and the hybrid hasn't tested any other charge. The valence-band top is the perfect cell's highest level, moved by r²SCAN's step from its k-point to the true top, and the gap of 1.5 eV is HSE06's by our DFT code. These values leave out spin–orbit coupling, which hardly changes the ground state's gap.", "The defect is neutral at every Fermi level, with no level found in the gap. No positive state was found to be stable in the gap (though the crossing (+1/0) lies only 0.19 eV inside the valence band). No negative state was found to be stable in the gap (though the crossing (0/−1) lies only 0.17 eV inside the conduction band).", "Counting from the valence-band top, the study from r²SCAN's energies, in the same gap, has (+1/0) at 0.18 eV.", "At a charge of 0, with two unpaired electrons and 87% of the atoms' spin on one Ni, it has 4 S at 2.26 to 2.32 Å, where Zn had 4 S at 2.32 to 2.37 Å.", "In HSE06 some of the charge is in a band at a charge of +4 and +2, so those are left out.", "The remaining notes are on the crystal's structure and ground state.", "Another structure of this formula, one built by analogy in space group P-4m2, lies 5 meV per atom below the crystal.", "Without spin–orbit coupling, a narrow gap in r²SCAN of a compound of Sb, Te, Hg or Tl can be too wide as well as too narrow."]}, "run_times": {"this_property": ["Our DFT code, r²SCAN single point (8 atoms, 54 k-points): 9 s on 4 vCPUs (Intel Xeon).", "Our DFT code, HSE06 single point (8 atoms, 108 k-points): 96 s on 16 vCPUs (Intel Xeon).", "Our DFT code, r²SCAN single point with band energies (8 atoms, 108 k-points, bands at 4 k-points): 12 s on 4 vCPUs (Intel Xeon).", "Our DFT code, r²SCAN DFPT Γ-point phonons, permittivity and Born charges with their ground state (8 atoms, 128 k-points, further k-points of its own for the field's response): 47 s on 16 vCPUs (Intel Xeon).", "pydefect, finite-size charge corrections, 44 runs: 2 to 3 s each on 4 vCPUs, summing to 90 s.", "Its runs, timed or not, include those on the perfect crystal, and the semilocal search for the defect's structures."]}}